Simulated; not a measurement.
{"formula": "C10H16I2N4S2Zn", "space_group": "P-1", "property": "electric field gradients and quadrupole couplings", "method": {"name": "r²SCAN+rVV10", "program": "dft", "known_error": "In our tests on 74 crystals, 83 quadrupole couplings of various elements lay typically 10% from the measured ones, and within 25% four times in five, though small ones can be far off."}, "notes": ["The gradients are for atoms at rest. Vzz is the tensor's principal value of largest size. A coupling is the size of eQVzz/h, for the isotope's tabulated quadrupole moment Q (Stone, IAEA, INDC(NDS)-0833, 2021). A site's number counts its element's sites in the structure's order.", "Spin–orbit coupling is left out, which can move the gradients at and beside I. In our tests it moved some heavy elements' by next to nothing, and Bi's in Bi₂Se₃ by over half.", "Our tests had no ²H, and no ¹⁴N in a molecule. Where water or a CH₃, NH₃ or NH₄ group turns, a measured coupling is an average, and can be far smaller.", "The remaining notes are on the crystal's structure and ground state.", "In a crystal of molecules, the gap in r²SCAN+rVV10 was typically 35 to 45% narrower than by G₀W₀ in our tests.", "With spin–orbit coupling a gap in r²SCAN+rVV10 is usually too narrow, so it needn't be nearer the real one than the gap without."], "caution": "The crystal's structure or ground state is in some doubt; see the notes after the results.", "structure": {"cell": {"a": 8.724, "b": 8.964, "c": 11.615, "alpha": 89.89, "beta": 87.77, "gamma": 70.38}, "sites": [["N", "2i", 0.0092, 0.1778, 0.1254], ["N", "2i", 0.0175, 0.3132, 0.3712], ["N", "2i", 0.2066, 0.3949, 0.4411], ["N", "2i", 0.2133, 0.0115, 0.0243], ["H", "2i", -0.009, 0.1745, 0.5161], ["H", "2i", 0.0755, 0.6515, 0.0064], ["H", "2i", 0.1806, 0.1375, 0.8648], ["H", "2i", 0.2289, 0.2788, 0.6038], ["H", "2i", 0.2931, 0.2591, 0.1328], ["H", "2i", 0.2858, 0.5836, 0.4005], ["H", "2i", 0.3285, 0.5055, 0.5419], ["H", "2i", 0.325, 0.0865, 0.321], ["H", "2i", 0.3605, 0.8596, 0.8993], ["H", "2i", 0.3358, 0.7682, 0.0321], ["H", "2i", 0.3295, 0.43, 0.0775], ["H", "2i", 0.4006, 0.8883, 0.37], ["H", "2i", 0.4104, 0.3528, 0.2114], ["H", "2i", 0.4443, 0.3998, 0.4197], ["H", "2i", 0.4581, 0.9323, 0.2294], ["H", "2i", 0.4648, 0.8838, 0.0234], ["Zn", "2i", 0.1396, 0.7167, 0.7403], ["C", "2i", 0.0117, 0.2366, 0.0168], ["C", "2i", 0.0514, 0.2511, 0.4787], ["C", "2i", 0.1143, 0.3988, 0.349], ["C", "2i", 0.1336, 0.0415, 0.1292], ["C", "2i", 0.1385, 0.1345, 0.953], ["C", "2i", 0.1696, 0.3005, 0.5227], ["C", "2i", 0.3083, 0.3711, 0.1557], ["C", "2i", 0.3242, 0.4762, 0.4514], ["C", "2i", 0.3524, 0.8724, -0.0072], ["C", "2i", 0.3599, 0.9625, 0.2951], ["S", "2i", 0.1207, 0.5024, 0.2238], ["S", "2i", 0.1842, 0.9176, 0.2471], ["I", "2i", 0.2909, 0.8912, 0.6451], ["I", "2i", 0.345, 0.4517, 0.8082]], "relaxed_in": "r²SCAN+rVV10", "starting_structure": "a measured one from the Crystallography Open Database"}, "values": {"sites": {"N1": {"Vzz_1e21_V_per_m2": -4.49, "asymmetry": 0.62, "isotope": "14N", "quadrupole_coupling_size_MHz": 2.22, "highest_NQR_line_MHz": 2.01}, "N2": {"Vzz_1e21_V_per_m2": -4.32, "asymmetry": 0.69, "isotope": "14N", "quadrupole_coupling_size_MHz": 2.14, "highest_NQR_line_MHz": 1.97}, "N3": {"Vzz_1e21_V_per_m2": -4.43, "asymmetry": 0.1, "isotope": "14N", "quadrupole_coupling_size_MHz": 2.19, "highest_NQR_line_MHz": 1.7}, "N4": {"Vzz_1e21_V_per_m2": -4.7, "asymmetry": 0.11, "isotope": "14N", "quadrupole_coupling_size_MHz": 2.33, "highest_NQR_line_MHz": 1.81}, "H1": {"Vzz_1e21_V_per_m2": 2.93, "asymmetry": 0.08, "isotope": "2H", "quadrupole_coupling_size_MHz": 0.202, "highest_NQR_line_MHz": 0.156}, "H2": {"Vzz_1e21_V_per_m2": 2.98, "asymmetry": 0.08, "isotope": "2H", "quadrupole_coupling_size_MHz": 0.206, "highest_NQR_line_MHz": 0.158}, "H3": {"Vzz_1e21_V_per_m2": 2.9, "asymmetry": 0.1, "isotope": "2H", "quadrupole_coupling_size_MHz": 0.2, "highest_NQR_line_MHz": 0.155}, "H4": {"Vzz_1e21_V_per_m2": 2.9, "asymmetry": 0.09, "isotope": "2H", "quadrupole_coupling_size_MHz": 0.2, "highest_NQR_line_MHz": 0.155}, "H5": {"Vzz_1e21_V_per_m2": 2.84, "asymmetry": 0.04, "isotope": "2H", "quadrupole_coupling_size_MHz": 0.196, "highest_NQR_line_MHz": 0.149}, "H6": {"Vzz_1e21_V_per_m2": 2.75, "asymmetry": 0.08, "isotope": "2H", "quadrupole_coupling_size_MHz": 0.19, "highest_NQR_line_MHz": 0.146}, "H7": {"Vzz_1e21_V_per_m2": 2.72, "asymmetry": 0.09, "isotope": "2H", "quadrupole_coupling_size_MHz": 0.188, "highest_NQR_line_MHz": 0.145}, "H8": {"Vzz_1e21_V_per_m2": 2.84, "asymmetry": 0.03, "isotope": "2H", "quadrupole_coupling_size_MHz": 0.196, "highest_NQR_line_MHz": 0.148}, "H9": {"Vzz_1e21_V_per_m2": 2.67, "asymmetry": 0.09, "isotope": "2H", "quadrupole_coupling_size_MHz": 0.184, "highest_NQR_line_MHz": 0.142}, "H10": {"Vzz_1e21_V_per_m2": 2.73, "asymmetry": 0.08, "isotope": "2H", "quadrupole_coupling_size_MHz": 0.189, "highest_NQR_line_MHz": 0.146}, "H11": {"Vzz_1e21_V_per_m2": 2.73, "asymmetry": 0.06, "isotope": "2H", "quadrupole_coupling_size_MHz": 0.189, "highest_NQR_line_MHz": 0.144}, "H12": {"Vzz_1e21_V_per_m2": 2.77, "asymmetry": 0.05, "isotope": "2H", "quadrupole_coupling_size_MHz": 0.192, "highest_NQR_line_MHz": 0.146}, "H13": {"Vzz_1e21_V_per_m2": 2.75, "asymmetry": 0.05, "isotope": "2H", "quadrupole_coupling_size_MHz": 0.19, "highest_NQR_line_MHz": 0.145}, "H14": {"Vzz_1e21_V_per_m2": 2.64, "asymmetry": 0.08, "isotope": "2H", "quadrupole_coupling_size_MHz": 0.182, "highest_NQR_line_MHz": 0.141}, "H15": {"Vzz_1e21_V_per_m2": 2.83, "asymmetry": 0.04, "isotope": "2H", "quadrupole_coupling_size_MHz": 0.196, "highest_NQR_line_MHz": 0.149}, "H16": {"Vzz_1e21_V_per_m2": 2.75, "asymmetry": 0.07, "isotope": "2H", "quadrupole_coupling_size_MHz": 0.19, "highest_NQR_line_MHz": 0.146}, "Zn": {"Vzz_1e21_V_per_m2": 3.49, "asymmetry": 0.2, "isotope": "67Zn", "quadrupole_coupling_size_MHz": 10.3, "highest_NQR_line_MHz": 3.07}, "C1": {"Vzz_1e21_V_per_m2": -2.1, "asymmetry": 0.04}, "C2": {"Vzz_1e21_V_per_m2": -2.19, "asymmetry": 0.05}, "C3": {"Vzz_1e21_V_per_m2": 0.99, "asymmetry": 0.47}, "C4": {"Vzz_1e21_V_per_m2": 0.99, "asymmetry": 0.43}, "C5": {"Vzz_1e21_V_per_m2": -2.56, "asymmetry": 0.41}, "C6": {"Vzz_1e21_V_per_m2": -2.51, "asymmetry": 0.42}, "C7": {"Vzz_1e21_V_per_m2": 2.95, "asymmetry": 0.1}, "C8": {"Vzz_1e21_V_per_m2": 3.94, "asymmetry": 0.01}, "C9": {"Vzz_1e21_V_per_m2": 3.79, "asymmetry": 0.18}, "C10": {"Vzz_1e21_V_per_m2": 2.95, "asymmetry": 0.04}, "S1": {"Vzz_1e21_V_per_m2": -28.3, "asymmetry": 0.63, "isotope": "33S", "quadrupole_coupling_size_MHz": 47.4, "highest_NQR_line_MHz": 25.2}, "S2": {"Vzz_1e21_V_per_m2": -28.3, "asymmetry": 0.64, "isotope": "33S", "quadrupole_coupling_size_MHz": 47.4, "highest_NQR_line_MHz": 25.3}, "I1": {"Vzz_1e21_V_per_m2": 33.1, "asymmetry": 0.22, "Vzz_axis": "towards a neighbouring Zn", "isotope": "127I", "quadrupole_coupling_size_MHz": 551, "highest_NQR_line_MHz": 164}, "I2": {"Vzz_1e21_V_per_m2": 34.5, "asymmetry": 0.24, "Vzz_axis": "towards a neighbouring Zn", "isotope": "127I", "quadrupole_coupling_size_MHz": 574, "highest_NQR_line_MHz": 170}}}, "ground_state": {"method": "r²SCAN+rVV10", "program": "dft", "energy_above_hull_meV_per_atom": 206, "magnetic_order": "none"}, "notes_on_the_results": {"notes": ["By Löwdin's projections, I1's p orbital along the axis of Vzz holds 1.76 electrons, and the two across it 1.94 each on average; I2's p orbital along the axis of Vzz holds 1.76 electrons, and the two across it 1.95 each on average. These counts move charge from anions to cations, so they compare only between sites with like neighbours, and to about 0.03 electron. In our tests an imbalance of under 0.2 electron followed the gradient poorly.", "The remaining notes are on the crystal's structure and ground state.", "Its volume ends 6% smaller than in the measured structure from which it began. The calculation leaves out thermal and zero-point expansion.", "The ground state's band edges weren't searched for again with spin–orbit coupling, so its gap with that may be too wide."]}, "run_times": {"this_property": ["r²SCAN+rVV10 single point with electric field gradients (70 atoms, 60 k-points): 58 s on 16 vCPUs (Intel Xeon).", "r²SCAN+rVV10 single point (70 atoms, 60 k-points): 2.1 min on 16 vCPUs (Intel Xeon).", "Together these used 49 vCPU-minutes."]}}